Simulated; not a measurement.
{"formula": "SrCa3N2Br2", "space_group": "Pm", "property": "band gap", "method": {"name": "HSE06, without phonons or spin–orbit coupling, but for the values that name the coupling", "program": "dft", "known_error": "In our tests on 150 semiconductors to which it gave 1 to 4 eV, HSE06 missed the measured gap by 0.3 eV on average, and was up to about 1 eV too narrow in ionic ones."}, "notes": ["Coordinates of k are in the reciprocal axes of the conventional cell."], "structure": {"cell": {"a": 6.513, "b": 3.759, "c": 7.338, "beta": 107.29}, "sites": [["Sr", "1a", 0, 0, 0], ["Ca", "1a", 0.4543, 0, 0.3661], ["Ca", "1b", 0.5046, 0.5, 0.0223], ["Ca", "1b", 0.9551, 0.5, 0.3656], ["N", "1a", 0.725, 0, 0.1929], ["N", "1b", 0.2367, 0.5, 0.1951], ["Br", "1a", 0.2345, 0, 0.6838], ["Br", "1b", 0.7195, 0.5, 0.6756]], "relaxed_in": "r²SCAN", "starting_structure": "a calculated one from the Materials Project"}, "values": {"band_gap_eV": 3.32, "gap_type": "direct", "valence_top_at": "zone-boundary point k = (0.5, 0.5, −0.5)", "conduction_bottom_at": "zone-boundary point k = (0.5, 0.5, −0.5)", "least_direct_gap_eV": 3.32, "band_gap_with_spin_orbit_eV": 3.32}, "ground_state": {"method": "r²SCAN", "program": "dft", "energy_above_hull_meV_per_atom": 13, "band_gap_eV": 2.58, "magnetic_order": "none"}, "notes_on_the_results": {"notes": ["Spin–orbit coupling doesn't change the gap in r²SCAN on this structure, and so is taken not to change HSE06's."]}, "run_times": {"this_property": ["HSE06 single point with band energies (8 atoms, 48 k-points, bands at 4 k-points): 7 s on 16 vCPUs (AMD EPYC).", "r²SCAN+SOC single point with band energies (8 atoms, 48 k-points, with a search for the band edges over many further k-points): 76 s on 16 vCPUs (AMD EPYC).", "Together these used 22 vCPU-minutes.", "Of these, the runs added for a study of the band edges with spin–orbit coupling (methods run: r²SCAN+SOC) used 20 vCPU-minutes.", "A calculation may also rest on runs that weren't added for it."]}}